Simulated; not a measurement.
{"formula": "CaHf4Ir5", "space_group": "P4/mmm", "property": "optical response and colour of a metal", "method": {"name": "r²SCAN", "program": "dft", "known_error": "In our tests on 21 metals, its reflectance near 633 nm missed the measured one by 4 percentage points in the median, but by 19 to 28 in copper, TiN and AuAl₂, and in an earlier test by 38 in VN."}, "notes": ["The spectrum is that of independent particles, without local fields or spin–orbit coupling. The free electrons' damping isn't calculated, but taken as 0.1 eV. The transitions between bands are smeared by 0.1 eV, and their lifetimes, which would smooth peaks and dips, are left out.", "A reflectance is a flat surface's at normal incidence, and the colour is that of its mirror reflection in daylight. They and ε are means over polarisations. The film is free-standing and has that mean ε, and the sunlight is AM1.5G. The sphere is far smaller than the wavelength, and a value for a range is a mean over photon energy. The dip is the lowest clear local minimum from 390 to 750 nm, and its place is only rough.", "The lowest plasmon is taken as the first energy at which ε₁ rises through zero with an ε₂ under 2, or under 5 if that zero is sharp. The strongest peak of energy loss can lie far higher. Over 8 eV ε₁ often grazes zero, so the plasmon can be many eV wide, and another zero could have counted. Its energy hasn't been tested against measurement."], "values": {"unscreened_plasma_energy_of_free_electrons_eV": 4.52, "least_unscreened_plasma_energy_over_polarisations_eV": 3.55, "polarisation_of_plasmon_and_onset": "across c", "lowest_plasmon_eV": 15.36, "interband_onset_eV": null, "reflectance_percent": {"450 nm": 34, "550 nm": 38, "633 nm": 49, "650 nm": 51}, "permittivity_at_633_nm": {"ε1": -2.2, "ε2": 11}, "dip_in_reflectance": {"wavelength_nm": 460, "reflectance_percent": 34}, "interband_ε2": {"0.5 eV": 78, "0.75 eV": 65, "1 eV": 36, "1.25 eV": 21, "1.5 eV": 14, "2 eV": 10, "3 eV": 10, "5 eV": 14}, "plasmonic_quality_−ε1/ε2_at_633_nm": 0.21, "colour_CIELAB": {"L*": 69, "a*": 7, "b*": 7, "C*": 10}, "sunlight_absorbed_by_an_opaque_piece_percent": 42, "daylight_through_a_10_nm_film_percent": 42, "width_of_hyperbolic_range_eV": 0.0, "absorption_of_a_small_sphere_in_water_um2_per_um3": {"400 to 700 nm": 18, "700 to 1350 nm": 6.5}, "mean_interband_ε2_from_800_to_2500_nm": 41}, "structure": {"cell": {"a": 3.248, "c": 17.204}, "sites": [["Ca", "1a", 0, 0, 0], ["Hf", "2g", 0, 0, 0.2093], ["Hf", "2g", 0, 0, 0.4044], ["Ir", "1d", 0.5, 0.5, 0.5], ["Ir", "2h", 0.5, 0.5, 0.1264], ["Ir", "2h", 0.5, 0.5, 0.313]], "relaxed_in": "r²SCAN", "starting_structure": "a calculated one from the Alexandria database"}, "ground_state": {"method": "r²SCAN", "program": "dft", "energy_above_hull_meV_per_atom": 45, "magnetic_order": "none"}, "notes_on_the_results": {"notes": ["The free electrons' plasma energy is 4.52 eV (4.9 across c and 3.6 along c). The plasmon is given for light polarised across c, where the crystal conducts best. That polarisation's ε₁ first rises through zero at 2.06 eV, but with an ε₂ of 11 that is too damped to count as a plasmon. The lowest zero that is sharp, or has little loss, is the plasmon at 15.36 eV.", "Up to 8 eV, the mean ε₂ of the transitions between bands has a local peak of 16 at 4.4 eV. For light polarised across c, the ε₂ of the transitions between bands is already over 1 at 0.3 eV, the lowest energy that is looked at, so no onset is given. A clear window, in which it stays under 1 just above the plasmon, is looked for only where the plasmon lies under 5 eV.", "At 633 nm, depending on the polarisation, it reflects 46% across c and 56% along c, a contrast of 10 points.", "Between 0.5 and 5 eV, a small sphere of it in water absorbs with its most prominent peak at 2.12 eV, where its cross-section for each volume is 23 μm² per μm³ and ε is −1.7 + 6.7i for the polarisation that absorbs most. By 5 eV that cross-section has risen further, to 36. The sphere's plasmon needs ε₁ near −3.5 and a small ε₂.", "From 4.58 eV to 4.91 eV, ε₁ is negative for one polarisation and positive for another, and that is the widest of several such stretches. But to count as hyperbolic it has to be larger in size than ε₂ in both, and no such range is 0.05 eV wide. Within that stretch it comes nearest at 4.72 eV, where ε is −1.7 + 14i across c and 2.5 + 14i along c."]}, "run_times": {"this_property": ["r²SCAN single point with independent-particle optics (10 atoms, 507 k-points, 206 bands, k·p interpolation between the k-points): 4.5 min on 4 vCPUs (Intel Xeon)."]}}